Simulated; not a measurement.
{"formula": "ZrNi4Sn", "space_group": "F-43m", "property": "surface energy and work function", "of": {"face": "(1 1 0)", "terminations": ["ZrNi2Sn, with 2 Ni at 1.21 Å beneath it as cut", "2 Ni, with ZrNi2Sn at 1.21 Å beneath it as cut"]}, "method": {"name": "r²SCAN on a slab", "program": "dft", "known_error": "In our r²SCAN tests on four faces of Fe and Ni, work functions were 0.25 to 1.0 eV too low, and Fe's mean surface energy matched measurement; other magnets' are untested."}, "notes": ["The slab was started in the crystal's magnetic order, and no other was tried at the face.", "The surface stress is rough: in our test on one face of a metal, it went from 0.8 to 1.9 N/m with the mesh and the thickness.", "The cut breaks 21.0 Ni–Sn (2.85 Å), 21.0 Zr–Ni (2.85 Å), 18.0 Ni–Ni (2.42 to 2.43 Å) and 6.0 Zr–Sn (2.97 Å) bonds per nm², for the two new faces together.", "The slab's two sides differ, so its energy and stress are their means, and any pair of numbers is in the order of the terminations.", "The slab is bare and stoichiometric. A learned potential (PET-OMat) chose its cut and starting positions, from which r²SCAN relaxed it, with its middle held. A reconstruction may have been missed, and no other thickness was tried.", "The values leave out spin–orbit coupling."], "caution": "The crystal's structure or ground state is in some doubt; see the notes after the results.", "values": {"mean_surface_energy_J_per_m2": 1.88, "work_function_eV": [4.11, 4.35], "mean_tensile_surface_stress_averaged_over_directions_N_per_m": 1.4, "outer_atoms_move_out_from_slab_middle_A": [{"Ni": -0.29, "Zr": -0.21, "Sn": 0.13}, {"Ni": -0.2}]}, "structure": {"cell": {"a": 6.87}, "sites": [["Zr", "4a", 0, 0, 0], ["Ni", "16e", 0.6252, 0.6252, 0.6252], ["Sn", "4c", 0.25, 0.25, 0.25]], "relaxed_in": "r²SCAN", "starting_structure": "a calculated one from the Materials Project", "slab": {"atoms": 30, "thickness_A": 12.1, "surface_cell": {"a": 4.86, "b": 6.87, "gamma": 90.0}}}, "ground_state": {"method": "r²SCAN", "program": "dft", "energy_above_hull_meV_per_atom": 29, "magnetic_order": "ferromagnetic"}, "notes_on_the_results": {"notes": ["Another cut of this face gives 1.79 J/m².", "The remaining notes are on the crystal's structure and ground state.", "DFT often gives a metal weak moments that the real one lacks, so this one's may not be real."]}, "run_times": {"this_property": ["The learned potential PET-OMat, first guess at the structure, which DFT may not use (6 atoms): 10 s on 4 vCPUs (Intel Xeon).", "The learned potential PET-OMat, screening and relaxations of candidate slabs, 3 runs (at most 96 atoms): from 39 s (1 face) to 2.2 min (7 faces) on 16 vCPUs (AMD EPYC), summing to 3.5 min.", "r²SCAN relaxation in a fixed cell, 4 runs (spin-polarised, cell with vacuum): from 26 s (18 atoms, 64 k-points, 4 steps) to 2.3 min (30 atoms, 48 k-points, 5 steps) on 16 vCPUs (AMD EPYC), summing to 6.8 min.", "r²SCAN single point, 5 runs (spin-polarised): from 37 s (18 atoms, 144 k-points, cell with vacuum) to 2.7 min (30 atoms, 96 k-points, cell with vacuum) on 16 vCPUs (AMD EPYC), summing to 9.1 min.", "r²SCAN single point, 2 runs (6 atoms, spin-polarised): 3.3 min (2,448 k-points) and 5.7 min (2,592 k-points) on 4 vCPUs (AMD EPYC).", "Together these used 5.8 vCPU-hours.", "These runs were for 4 cuts of its faces together."]}}